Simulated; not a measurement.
{"formula": "La4Bi2O9", "space_group": "P1", "property": "point defect", "of": {"defect": "interstitial La"}, "method": {"name": "r²SCAN supercell at one k-point, searched from several starting structures in PBEsol, corrected for its size, and set against HSE06's band edges", "program": "VASP 6.6.1, with our DFT code for the band edges and the permittivity, and pydefect 0.10.1 for the correction"}, "notes": ["Charges from +3 to −1 were calculated, in a supercell of 60 atoms whose images lie 10.6 Å apart. There, at one mean-value k-point, away from Γ, VASP relaxed eleven defect structures with PBEsol, and then, with r²SCAN, the best at each charge that the defect held. A relaxation stops, often at its first step in the second functional, once it is predicted to gain under 4 meV more in the first or 8 meV in the second, and that gain is counted. One that runs out of steps may have up to 50 meV left. The size correction (after Kumagai and Oba) uses a static permittivity of 11 to 25 by axis.", "The band edges are HSE06's, by our DFT code, 3.6 eV apart. Aligned by the mean electrostatic potential, HSE06's valence-band top lies 0.43 eV below r²SCAN's, and its conduction-band bottom 0.29 eV above r²SCAN's, whose gap is 2.89 eV with the supercell's settings. These values leave out spin–orbit coupling, which narrows the ground state's gap by 0.13 eV. Unless it is said below, a deep level stays put while those edges move, so its depth changes by that edge's shift.", "Each charge's spin was chosen at a k-point that splits degenerate levels, and in PBEsol unless another came close there, so a higher one may be the true one. Only its likeliest places were calculated, so a lower one may have been missed. Only the nearest neighbours are listed, so longer bonds may be left out.", "The remaining notes are on the crystal's structure and ground state.", "With spin–orbit coupling a gap in r²SCAN is usually too narrow, so it needn't be nearer the real one than the gap without."], "caution": "Some of these results are doubtful; see the notes after them.", "structure": {"cell": {"a": 5.815, "b": 5.842, "c": 9.325, "alpha": 108.78, "beta": 93.94, "gamma": 92.45}, "sites": [["La", "1a", 0, 0, 0], ["La", "1a", 0.0092, 0.3597, 0.723], ["La", "1a", 0.0465, 0.6783, 0.3611], ["La", "1a", 0.5638, 0.4941, 0.0176], ["Bi", "1a", 0.4609, 0.8434, 0.7441], ["Bi", "1a", 0.6219, 0.0811, 0.3179], ["O", "1a", 0.1668, 0.598, 0.5796], ["O", "1a", 0.2702, 0.1703, 0.8591], ["O", "1a", 0.2928, 0.7077, 0.9003], ["O", "1a", 0.3832, 0.7468, 0.2599], ["O", "1a", 0.7608, 0.6578, 0.844], ["O", "1a", 0.7666, 0.1747, 0.8648], ["O", "1a", 0.8241, 0.8332, 0.1748], ["O", "1a", 0.837, 0.3302, 0.2028], ["O", "1a", 0.8519, 0.0498, 0.4926]], "relaxed_in": "r²SCAN", "starting_structure": "a calculated one from the Materials Project"}, "values": {"stable_charges": null, "transition_levels": null, "formation_energy_with_fermi_level_at_valence_band_top_eV": null, "formation_energy_with_fermi_level_in_mid_gap_eV": null}, "ground_state": {"method": "r²SCAN", "program": "our DFT code", "energy_above_hull_meV_per_atom": 96, "magnetic_order": "none"}, "notes_on_the_results": {"notes": ["The defect's levels aren't settled, since at a charge of −1 the whole cell rearranged. Started from the same rearrangement, the perfect supercell gains nothing that matters in PBEsol, so the rearrangement is the defect's own, and reaches too far for this cell.", "The study goes on without counting those runs of the defect, so none of the numbers below is settled. That leaves no calculated state at a charge of −1, though one there may be stable. It may lie far lower, so any formation energy below may be far too high, and any charge beyond those that were calculated is a guess. As the Fermi level rises through the gap, the defect's charge goes from +3 to +2, then +1, then 0. (+3/+2) lies 1.78 eV above the valence-band top and 1.83 eV below the conduction-band bottom. (+2/+1) lies 2.34 eV above the valence-band top and 1.26 eV below the conduction-band bottom. (+1/0) lies 2.89 eV above the valence-band top and 0.71 eV below the conduction-band bottom.", "At a charge of +3, it has 5 O at 2.30 to 2.62 Å, and one O atom has moved 1.3 Å towards it. At a charge of +2, with one unpaired electron and 58% of the atoms' spin on one Bi, it has 4 O at 2.31 to 2.49 Å, and 2 O atoms have moved 1.6 to 1.8 Å off their sites. At a charge of +1, it has 5 O at 2.25 to 2.64 Å, and 2 O atoms have moved 0.9 to 1.1 Å off their sites. At a charge of 0, with one unpaired electron and 58% of the atoms' spin on one Bi and one O, it has 5 O at 2.30 to 2.60 Å, and 2 O atoms have moved 1.0 to 1.2 Å off their sites.", "Formation energy, not settled: 2.55 eV with the Fermi level in mid-gap (−2.83 eV at the valence-band top and 4.18 eV at the conduction-band bottom), under the conditions of growth that favour the defect most, with a chemical potential, counted from the element at 0 K, of −5.73 eV for La, in equilibrium with elemental Bi, solid La₂O₃ from the Materials Project and solid La₃Bi₅O₁₂ (structure by analogy). Under the conditions that favour it least, it costs 1.81 eV more. Where the energy is below zero, the defect would form until it had moved the Fermi level. These energies put the crystal 96 meV per atom above its competing phases of other formulas, so it is taken as level with them, which narrows the chemical potentials' range or fixes them.", "At a charge of +3 the defect can capture an electron from the conduction-band bottom, which frees 1.83 eV. Its luminescence isn't settled, since its levels aren't, so these numbers are only for information. The atoms then move, by 12.0 amu^½ Å in mass-weighted distance, and give 1.28 eV to phonons, so the emission peaks at 0.56 eV. Of that relaxation, 0.34 eV is the correction for the cell's size, mostly for the ions' polarisation beyond it. The motion and its forces are only those within the cell. By the forces that set off that motion, the phonons' mean energy is 23 meV, and so the Huang–Rhys factor is 54. That makes the band 0.41 eV wide at half its height in the cold, and 0.62 eV at 300 K. The two states' parabolas cross 0.06 eV up, which is the classical barrier to capture without light. Any error in HSE06's gap passes into these energies.", "At a charge of −1 at least one starting structure didn't settle, or rearranged the whole cell, and is left out. Where La has a partly filled d or f shell, its levels are less sure, since r²SCAN misplaces such a shell. Much of the conduction-band bottom lies on La, whose 4f levels r²SCAN misplaces, so the defect's levels are less sure than usual.", "These further numbers aren't settled. A state at a charge of −1 isn't counted, since the whole cell rearranged. If it is counted, then by r²SCAN's own states, at +3, +2, +1, 0 and −1, (+2/−1) lies 1.39 eV below the conduction-band bottom.", "The remaining notes are on the crystal's structure and ground state.", "The crystal's relaxation moved far from the starting structure.", "Without spin–orbit coupling, a wide gap in r²SCAN of an oxide of Bi is typically within about 10% of the measured edge of absorption."], "on_the_method": {"known_error": "This sort of defect wasn't checked systematically, but donors' levels deeper than 0.1 eV were 0.4 eV from measured ones on average, and anion vacancies' 0.6 eV; formation energies were 0.5 eV off for Schottky and Frenkel pairs, nearly all in halides, and a like calculation of neutral oxygen vacancies was 0.8 eV off."}}, "run_times": {"this_property": ["Our DFT code, r²SCAN single point (15 atoms, 36 k-points): 20 s on 4 vCPUs (Intel Xeon 6975P-C).", "Our DFT code, HSE06 single point with band energies (15 atoms, 36 k-points, bands at 3 k-points): 2.9 min on 16 vCPUs (AMD EPYC).", "Our DFT code, r²SCAN single point with band energies (15 atoms, 75 k-points, bands at 4 k-points): 68 s on 4 vCPUs (Intel Xeon Platinum 8124M).", "Our DFT code, r²SCAN DFPT Γ-point phonons, permittivity and Born charges with their ground state (15 atoms, 36 k-points, further k-points of its own for the field's response): 65 s on 16 vCPUs (AMD EPYC).", "pydefect, finite-size charge corrections, 16 runs: 2 to 4 s each on 4 vCPUs, summing to 42 s.", "Its runs, timed or not, include those on the perfect crystal, and any on an element, but not those behind its hull of competing phases."]}}